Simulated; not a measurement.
{"formula": "Cs2LiVS4", "space_group": "Fddd", "property": "Seebeck coefficient against doping and temperature", "of": {"carriers": "electrons"}, "method": {"name": "Boltzmann equation at a constant relaxation time, on r²SCAN's bands with spin–orbit coupling and without rVV10", "program": "The DFT code and BoltzTraP2 26.3.1", "known_error": "In our only tests with gaps over 1 eV in r²SCAN, on three oxides and TiCoSb, whose gaps reach 2.2 eV, it fell short of all 14 measured coefficients, typically by a third. Our checks add no k-points between the lines that a note describes, so a value can occasionally be off by several times what they show, above all where many bands cross near an edge, as in a supercell."}, "notes": ["Each mass is that of one parabolic band with as many electrons and the same conductivity or Seebeck coefficient.", "The values without an axis are for grains of all orientations side by side.", "While one sign of carrier conducts, the coefficient depends on how the relaxation time changes with energy, and not on its length. The second set of values has scattering in proportion to the density of states, which in doped crystals missed measurements by more, nearly always falling short, and sometimes had the wrong sign.", "The highest power factor is sought among the dopings of 10¹⁷ to 10²¹ per cm³ that give the coefficient the carriers' own sign, and leave the Fermi level within 0.5 eV of the gap.", "Doping only moves the Fermi level in the static crystal's bands, which is crude at 10²¹ per cm³. Phonon drag and polarons are left out, and whether the crystal can be so doped or so heated isn't calculated.", "The remaining notes are on the crystal's structure and ground state.", "The gap in r²SCAN+rVV10 is typically 20 to 30% too narrow, by our tests."], "values": {"net_doping_per_cm3": [1e+18, 1e+19, 1e+20, 1e+21], "seebeck_coefficient_microvolt_per_K": {"300 K": [-563, -366, -180, -64], "600 K": [-670, -472, -280, -123], "900 K": [-734, -536, -340, -160]}, "seebeck_coefficient_with_scattering_by_density_of_states_microvolt_per_K": {"300 K": [-508, -311, -127, 7], "600 K": [-595, -397, -203, -37], "900 K": [-655, -456, -260, -80]}, "seebeck_coefficient_by_axis_microvolt_per_K": {"a": {"300 K": [-571, -374, -190, -84], "600 K": [-692, -494, -302, -144], "900 K": [-755, -557, -360, -177]}, "b": {"300 K": [-560, -362, -175, -35], "600 K": [-650, -452, -258, -92], "900 K": [-709, -511, -315, -135]}, "c": {"300 K": [-551, -354, -165, null], "600 K": [null, null, null, null], "900 K": [null, null, null, null]}}, "conductivity_over_relaxation_time_1e18_per_ohm_m_s": {"300 K": [0.016, 0.16, 1.5, 10], "600 K": [0.012, 0.12, 1.1, 8.6], "900 K": [0.0087, 0.087, 0.85, 7.0]}, "conductivity_over_relaxation_time_by_axis_1e18_per_ohm_m_s": {"a": {"300 K": [0.024, 0.24, 2.3, 19], "600 K": [0.02, 0.2, 2.0, 17], "900 K": [0.017, 0.17, 1.6, 15]}, "b": {"300 K": [0.012, 0.12, 1.1, 6.4], "600 K": [0.0082, 0.081, 0.77, 4.9], "900 K": [0.0054, 0.054, 0.52, 3.8]}, "c": {"300 K": [0.011, 0.11, 1.0, null], "600 K": [null, null, null, null], "900 K": [null, null, null, null]}}, "undoped_seebeck_coefficient_microvolt_per_K": {"900 K": -172}, "undoped_seebeck_coefficient_with_scattering_by_density_of_states_microvolt_per_K": {"900 K": -508}, "undoped_seebeck_coefficient_by_axis_microvolt_per_K": {"a": {"900 K": -196}, "b": {"900 K": 150}, "c": {"900 K": null}}, "undoped_conductivity_over_relaxation_time_1e18_per_ohm_m_s": {"900 K": 7.2e-05}, "undoped_conductivity_over_relaxation_time_by_axis_1e18_per_ohm_m_s": {"a": {"900 K": 0.00014}, "b": {"900 K": 5.7e-05}, "c": {"900 K": null}}, "undoped_carriers_of_each_sign_per_cm3": {"900 K": 4800000000000000.0}, "fermi_level_above_the_conduction_band_bottom_eV": {"300 K": [-0.11, -0.04, 0.03, 0.16], "600 K": [-0.28, -0.16, -0.03, 0.13], "900 K": [-0.48, -0.3, -0.12, 0.08]}, "conductivity_mass_in_electron_masses": {"300 K": [1.8, 1.8, 1.9, 2.8], "600 K": [2.4, 2.4, 2.5, 3.3], "900 K": [3.2, 3.2, 3.3, 4.0]}, "seebeck_mass_in_electron_masses": {"300 K": [1.7, 1.7, 1.7, 2.2], "600 K": [2.0, 2.0, 2.0, 2.3], "900 K": [2.1, 2.2, 2.2, 2.2]}, "highest_power_factor_over_relaxation_time_1e10_W_per_m_K2_s": {"300 K": 5.1, "600 K": 13, "900 K": 18}, "doping_at_that_power_factor_per_cm3": {"300 K": 2e+20, "600 K": 7e+20, "900 K": 9e+20}, "seebeck_coefficient_at_that_power_factor_microvolt_per_K": {"300 K": -141, "600 K": -144, "900 K": -171}, "gap_of_these_bands_eV": 1.85}, "structure": {"origin_choice": 2, "cell": {"a": 5.831, "b": 13.601, "c": 24.207}, "sites": [["Cs", "16g", 0.125, 0.125, 0.4475], ["Li", "8a", 0.125, 0.125, 0.125], ["V", "8b", 0.125, 0.125, 0.625], ["S", "32h", 0.0921, 0.2847, 0.9257]], "relaxed_in": "r²SCAN+rVV10", "starting_structure": "a measured one from the Crystallography Open Database"}, "ground_state": {"method": "r²SCAN+rVV10", "program": "dft", "energy_above_hull_meV_per_atom": 0, "magnetic_order": "none"}, "notes_on_the_results": {"notes": ["The bands have a gap of 1.85 eV, against a gap of 1.85 eV without spin–orbit coupling.", "The sums count the calculated bands' states within 1.2 eV of the band edges, with BoltzTraP2's limit on the Fermi function's argument (fd._FD_XMAX) set to 60. For the second set, our script finds the mean squared velocity at each energy in bins of 0.005 meV, on up to eight randomly shifted k-meshes.", "BoltzTraP2 interpolated the bands from 234 k-points that symmetry leaves distinct, and misses further points near the edges by about 1 meV. The crystal's lattice planes lie up to 12.1 Å apart, so each k-point near a band edge was put on a line of 16 across the zone, at right angles to those planes. As a check, the sums were repeated with lines of half as many, and with a Fourier series that is smoother from one line to the next, each time with other random shifts. That changes the given tables of Seebeck coefficients and conductivities by 5% or less, with a coefficient's size taken as at least 86 μV/K and at most 500. Any that it changes by over 5%, or doesn't give, is null, as is an axis's coefficient wherever its conductivity is. So is any mass or power factor that rests on one, or itself changes by over 10%, or whose best doping isn't settled.", "The undoped values hang on the gap, and the coefficient above all on the assumption that electrons and holes have the same relaxation time. At 900 K they hold only for a perfect crystal, since a real one's defects can outnumber so few carriers. At 300 and 600 K so few carriers cross the gap that they aren't given."]}, "run_times": {"this_property": ["r²SCAN single point, 2 runs (16 atoms): 14 s (20 k-points) and 22 s (80 k-points) on 4 vCPUs (AMD EPYC).", "r²SCAN single point with band energies (16 atoms, 20 k-points, bands at 63 k-points): 10 s on 16 vCPUs (AMD EPYC).", "r²SCAN single point with band energies (16 atoms, 20 k-points, bands at 5 k-points): 14 s on 4 vCPUs (AMD EPYC).", "r²SCAN+SOC single point with band energies, 2 runs (16 atoms, 20 k-points): 31 s (bands at 23 k-points) and 33 s (bands at 50 k-points) on 16 vCPUs.", "r²SCAN+SOC single point with band energies (16 atoms, 20 k-points, bands at 187 k-points): 94 s on 16 vCPUs (Intel Xeon).", "BoltzTraP2, band interpolation and Boltzmann transport, 3 runs (16 atoms, 15 bands): from 25 s to 28 s (both of those: 234 irreducible k-points) on 4 vCPUs (AMD EPYC), summing to 81 s.", "Together these used 54 vCPU-minutes."]}}